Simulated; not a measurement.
{"formula": "Mg2NF", "space_group": "I4_1/amd", "property": "point defect", "of": {"defect": "S on N's site"}, "method": {"name": "r²SCAN supercell at one k-point, searched from several starting structures in PBEsol, relaxed in VASP, given its energies by single points in our DFT code, corrected for its size, and set against HSE06's band edges", "program": "VASP 6.6.1 for the supercells' structures, with our DFT code for their energies, our DFT code for the band edges and the permittivity, and pydefect 0.10.1 for the correction", "known_error": "Twenty donors' levels were 0.15 eV from measured ones on average, but the seven deeper than 0.1 eV were 0.4 off and the worst 1.4; formation energies were 0.5 eV off for Schottky and Frenkel pairs, nearly all in halides, and a like calculation of neutral oxygen vacancies was 0.8 eV off. All those tests but the oxygen vacancies' had VASP's energies for the supercells, and not our DFT code's. The cells weren't relaxed again in our DFT code, which would usually change the energies only slightly."}, "notes": ["Charges from +1 to −1 were calculated, in a supercell of 72 atoms whose images lie 10.1 Å apart. There, at one mean-value k-point, away from Γ, VASP relaxed ten defect structures with PBEsol, and then, with r²SCAN, the best at each charge that the defect held. A relaxation stops, often at its first step in the second functional, once it is predicted to gain under 4 meV more in the first or 8 meV in the second, and that gain is counted. One that runs out of steps may have up to 50 meV left. The size correction (after Kumagai and Oba) uses a static permittivity of 9.0 to 12.5 by axis.", "The remaining notes are on the crystal's structure and ground state.", "The gap in r²SCAN is typically 20 to 30% too narrow, by our tests."], "caution": "Some of these results are doubtful; see the notes after them.", "structure": {"origin_choice": 2, "cell": {"a": 4.173, "c": 10.054}, "sites": [["Mg", "8e", 0, 0.25, 0.0874], ["N", "4a", 0, 0.75, 0.125], ["F", "4b", 0, 0.25, 0.375]], "relaxed_in": "r²SCAN", "starting_structure": "a calculated one from the Materials Project"}, "values": {"host_band_gap_eV": 3.6, "stable_charges": [1, 0], "further_charges_may_be_stable": true, "transition_levels": [{"charges": "+1/0", "above_valence_band_eV": 3.56, "below_conduction_band_eV": 0.04, "kind": "shallow donor"}], "formation_energy_with_fermi_level_at_valence_band_top_eV": {"+1": -0.74, "0": 2.82}, "formation_energy_with_fermi_level_in_mid_gap_eV": 1.06, "growth_for_these_energies": {"favours_the_defect": "most", "chemical_potentials_from_elements_at_0_K_eV": {"S": -3.35, "N": -2.31}, "in_equilibrium_with": ["elemental Mg", "solid Mg₃N₂ from the Materials Project", "solid MgS from the Materials Project"]}}, "ground_state": {"method": "r²SCAN", "program": "our DFT code", "energy_above_hull_meV_per_atom": 4, "magnetic_order": "none"}, "notes_on_the_results": {"notes": ["Aligned by the mean electrostatic potential, HSE06's valence-band top lies 0.63 eV below r²SCAN's, and its conduction-band bottom 0.07 eV above r²SCAN's, whose gap is 2.90 eV with the supercell's settings. Unless it is said below, a deep level stays put while those edges move, so its depth changes by that edge's shift.", "The formation energies and levels are from single points in our DFT code with r²SCAN, at the same k-point, on the structures that VASP relaxed: the perfect cell's and the defect's at a charge of +1. The elements' energies are our DFT code's too, as the chemical potentials are. The structures, the spins, the orbitals that decide which states count and the band masses are VASP's. So are r²SCAN's own gap and band edges above.", "The level (+1/0) is shallow: no deeper state of its electron was found by a search that began in PBEsol, and a hydrogen-like model with a calculated band mass of 0.31 free-electron masses binds it by roughly 0.042 eV.", "At a charge of +1, it has 6 Mg at 2.33 to 2.49 Å, where N had 6 Mg at 2.13 Å.", "These energies put the crystal 4 meV per atom above its competing phases of other formulas, which is within the functional's error, so it is taken as level with them, which narrows the chemical potentials' range or fixes them.", "At a charge of −1 the extra electrons spread widely from each of the search's usual starting structures that settled in PBEsol, whose conduction band lies too low. So four distorted starting structures were relaxed again at a k-point where that band lies 1.06 eV higher. None gave a settled structure with those electrons localised in the gap. A DX centre isn't ruled out.", "F₂ and N₂ are taken as no richer than at 1000 K and 1 bar, and all else is at 0 K. With the Fermi level less than 0.74 eV above the valence-band top its energy is below zero, so it would form until it had pushed the Fermi level back.", "Only the nearest neighbours are listed, so longer bonds may be left out. HSE06 often makes so wide a gap too narrow, by a few tenths of an eV or, in the widest, by over 2 eV, so levels may lie further from one edge or both than is given, and one just inside the true gap may be missed. The edges' error also passes into the formation energies of charged states, and of those with a shallow or localised carrier."]}, "run_times": {"this_property": ["Our DFT code, r²SCAN single point, 3 runs: from 5 s (8 atoms, 128 k-points) to 28 s (72 atoms, 1 k-point) on 4 vCPUs, summing to 50 s.", "Our DFT code, HSE06 single point with band energies (8 atoms, 147 k-points, bands at 2 k-points): 20 s on 16 vCPUs (AMD EPYC).", "Our DFT code, r²SCAN single point with band energies (8 atoms, 243 k-points, bands at 4 k-points): 4 s on 4 vCPUs (AMD EPYC).", "Our DFT code, r²SCAN DFPT Γ-point phonons, permittivity and Born charges with their ground state (8 atoms, 200 k-points, further k-points of its own for the field's response): 12 s on 16 vCPUs (AMD EPYC).", "pydefect, finite-size charge corrections, 9 runs: 2 to 4 s each on 4 vCPUs, summing to 24 s.", "Its runs, timed or not, include those on the perfect crystal, and any on an element, but not those behind its hull of competing phases."]}}